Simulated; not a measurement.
{"formula": "Ag4SiS4", "space_group": "C2", "property": "phonon spectrum", "method": {"name": "harmonic phonons by finite displacements in r²SCAN", "program": "Our DFT code for the forces and phonopy 4.13 for the interpolation, with our own scripts for the force constants and sums", "known_error": "In our tests of r²SCAN, 11 of 136 crystals with a measured structure had an imaginary mode, and in 7 crystals whose lowest mode was at 20i to 73i cm⁻¹, VASP's lay within 9 cm⁻¹ of it."}, "notes": ["The force constants are from frozen waves at 6 distinct wavevectors, on a superlattice that is at least 12 Å across.", "The LO–TO splitting is from Born charges and ε∞ found by perturbation theory in our DFT code with r²SCAN.", "The optical frequencies at Γ are without the shift of the longitudinal modes.", "The zone's boundary is listed only where a wave doubles the cell.", "The dispersion's lines are in the reciprocal axes of the conventional cell, and run from Γ up to the wave that doubles the primitive cell. A point with * is interpolated, which is least sure for the lowest branches, and can make a real mode imaginary. At ζ = 0 the longitudinal modes have their shift for that direction.", "A negative frequency is an imaginary one.", "Wavevectors q are in the reciprocal axes of the conventional cell.", "The remaining notes are on the crystal's structure and ground state.", "r²SCAN puts Cu's and Ag's filled d levels too high, so such a compound's gap is typically 0.6 to 1.1 eV too narrow, and can close."], "caution": "Some of these results are doubtful; see the notes after them.", "values": {"has_imaginary_modes": true, "most_imaginary_frequency_cm-1": -49, "most_imaginary_at": "Γ", "highest_frequency_cm-1": 515, "optical_frequencies_at_gamma_cm-1": [-49, 24, 37, 38, 61, 64, 88, 95, 112, 125, 133, 144, 158, 173, 190, 224, 238, 241, 253, 287, 374, 470, 474, 495], "highest_longitudinal_frequency_at_gamma_cm-1": 514, "frequencies_at_zone_boundary_cm-1": {"q = (0, 0, 1/2)": [-41, 15, 28, 31, 40, 41, 57, 75, 76, 87, 97, 105, 116, 138, 143, 155, 160, 188, 229, 241, 242, 260, 280, 376, 473, 478, 515], "q = (1/2, 1/2, 1/2)": [-40, 16, 19, 31, 41, 46, 58, 71, 85, 92, 102, 114, 123, 129, 138, 155, 162, 182, 222, 241, 247, 263, 283, 374, 481, 484, 512], "q = (1, 0, 1/2)": [-39, 8, 24, 32, 43, 50, 56, 63, 86, 88, 104, 117, 123, 135, 144, 144, 158, 177, 226, 238, 240, 266, 287, 376, 474, 486, 507], "q = (1, 0, 0)": [-38, 8, 18, 27, 35, 45, 58, 70, 77, 88, 104, 124, 132, 136, 154, 154, 171, 195, 226, 236, 237, 254, 282, 373, 475, 482, 509], "q = (1/2, 1/2, 0)": [-38, 15, 22, 30, 36, 48, 57, 65, 79, 90, 100, 113, 124, 129, 144, 149, 171, 179, 224, 241, 245, 254, 287, 376, 471, 488, 509]}, "dispersion_cm-1": {"(ζ, 0, 0)": {"ζ = 0": [-49, 0, 0, 0, 25, 37, 38, 61, 64, 88, 95, 125, 125, 136, 144, 158, 173, 191, 224, 238, 243, 253, 292, 374, 472, 474, 510], "ζ = 1/2*": [-44, 9, 18, 27, 36, 44, 56, 64, 71, 87, 95, 112, 132, 142, 147, 158, 171, 193, 225, 237, 241, 254, 287, 372, 473, 479, 510], "ζ = 1": [-38, 8, 18, 27, 35, 45, 58, 70, 77, 88, 104, 124, 132, 136, 154, 154, 171, 195, 226, 236, 237, 254, 282, 373, 475, 482, 509]}, "(0, ζ, 0)": {"ζ = 0": [-49, 0, 0, 0, 24, 37, 39, 61, 68, 88, 95, 112, 125, 133, 153, 157, 174, 190, 225, 241, 247, 253, 287, 375, 470, 495, 498], "ζ = 1/2*": [-40, -9, 25, 28, 36, 51, 51, 61, 85, 96, 99, 119, 128, 131, 134, 144, 171, 180, 224, 241, 244, 253, 287, 377, 470, 492, 506], "ζ = 1": [-38, 8, 18, 27, 35, 45, 58, 70, 77, 88, 104, 124, 132, 136, 154, 154, 171, 195, 226, 236, 237, 254, 282, 373, 475, 482, 509]}, "(0, 0, ζ)": {"ζ = 0": [-49, 0, 0, 0, 26, 38, 44, 64, 67, 88, 95, 112, 125, 140, 144, 158, 173, 192, 224, 238, 243, 253, 295, 374, 474, 474, 513], "ζ = 1/4*": [-45, 10, 23, 29, 32, 39, 60, 68, 74, 86, 95, 106, 125, 135, 147, 156, 163, 185, 227, 239, 243, 258, 288, 376, 472, 478, 513], "ζ = 1/2": [-41, 15, 28, 31, 40, 41, 57, 75, 76, 87, 97, 105, 116, 138, 143, 155, 160, 188, 229, 241, 242, 260, 280, 376, 473, 478, 515]}}, "density_of_states": {"bin_width_cm-1": 40, "percent_of_modes": [13, 14, 13, 15, 7, 6, 9, 4, 0, 4, 0, 4, 7], "percent_imaginary": 4.0}, "mean_frequency_cm-1": null, "zero_point_energy_meV_per_atom": null, "vibrational_entropy_J_per_K_mol_atoms": null, "isochoric_heat_capacity_J_per_K_mol_atoms": null}, "structure": {"cell": {"a": 11.273, "b": 6.358, "c": 6.04, "beta": 121.05}, "sites": [["Ag", "2a", 0, 0, 0], ["Ag", "2b", 0, 0.4068, 0.5], ["Ag", "4c", 0.1456, 0.0233, 0.6143], ["Si", "2a", 0, 0.5085, 0], ["S", "4c", 0.1264, 0.6902, 0.3415], ["S", "4c", 0.1464, 0.3121, 0.9682]], "relaxed_in": "r²SCAN", "starting_structure": "a calculated one from the Alexandria database"}, "ground_state": {"method": "r²SCAN", "program": "our DFT code", "energy_above_hull_meV_per_atom": 87, "magnetic_order": "none"}, "notes_on_the_results": {"notes": ["There are imaginary modes at 6 of the 6 wavevectors that were calculated. The lowest calculated mode is 49i cm⁻¹ at Γ. It has 92% of its kinetic energy on Ag, and moves the atoms mostly along c. Ag moves furthest. So the crystal would distort at 0 K, unless zero-point motion prevents it. Heat can make such a structure stable, which harmonic phonons can't show.", "The sums over the modes don't count as values, since they need every mode to be real. With every imaginary mode, which is 4.0% of all, taken as a real one of the same size, the sums over the zone give a mean frequency of 174 cm⁻¹, a zero-point energy of 32.3 meV per atom, and at 298 K an entropy of 40.3 and a heat capacity of 22.9 J/(K·mol of atoms). The lowest gap in the spectrum runs from 195 to 222 cm⁻¹."]}, "run_times": {"this_property": ["Our DFT code, r²SCAN single point, 128 runs: from 8 s (9 atoms, 384 k-points) to 98 s (18 atoms, 192 k-points) on 16 vCPUs, summing to 90 min.", "Our DFT code, r²SCAN DFPT permittivity and Born charges with their ground state (9 atoms, 5×5×5 k-mesh, further k-points of its own for the field's response): 66 s on 16 vCPUs (Intel Xeon).", "phonopy, phonon spectrum and thermal properties from given force constants (9 atoms): 3 s on 4 vCPUs (Intel Xeon).", "phonopy, phonon density of states from given force constants (9 atoms): 2 s on 4 vCPUs (Intel Xeon).", "phonopy, phonon dispersion from given force constants (9 atoms): 1 s on 4 vCPUs (Intel Xeon).", "Together these used 24 vCPU-hours."]}}